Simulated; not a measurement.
{"formula": "NaEuAlH6", "space_group": "F-43m", "property": "effective masses", "method": {"name": "r²SCAN without spin–orbit coupling or phonons, as the bare bands' conductivity masses, averaged over each edge's carriers at 300 K", "program": "The DFT code and BoltzTraP2 26.3.1", "known_error": "We have no test on magnets, whose masses depend strongly on the functional."}, "notes": ["The distance to the next band is the least at one k-point, among the states within 0.1 eV of the edge.", "A density-of-states mass is that of one band with both spins which would hold as many carriers.", "Spin–orbit coupling on its heavy atoms can change the masses markedly.", "The moments are held in their order, which a real crystal may have lost at 300 K. Another order, even of nearly the same energy, can halve or double a heavy mass.", "r²SCAN puts europium's filled 4f states too high, so the holes here may be theirs where a real crystal's aren't.", "The remaining notes are on the crystal's structure and ground state.", "r²SCAN can make the volume of a compound of divalent Eu 5% too small.", "r²SCAN puts europium's filled 4f states too high, so the real gap may be much wider than r²SCAN's.", "r²SCAN can choose the wrong magnetic order, or give one to a crystal that really has none."], "caution": "Some of these results are doubtful; see the notes after them.", "structure": {"cell": {"a": 7.289}, "sites": [["Na", "4a", 0, 0, 0], ["Eu", "4b", 0.5, 0.5, 0.5], ["Al", "4c", 0.25, 0.25, 0.25], ["H", "24g", 0.0125, 0.25, 0.25]], "relaxed_in": "r²SCAN", "starting_structure": "a calculated one, made by putting other elements into a structure from the Materials Project or the Crystallography Open Database and relaxing it with the learned potential PET-OMat"}, "values": {"electron_mass_mₑ": 0.52, "electron_density_of_states_mass_mₑ": 0.67, "effective_density_of_conduction_states_at_300_K_per_cm3": 1.4e+19, "conduction_bottom_at": "X", "distance_to_the_next_conduction_band_of_its_spin_eV": 1.46, "distance_to_the_conduction_bottom_of_the_other_spin_eV": 0.47, "hole_mass_mₑ": 2.1, "hole_density_of_states_mass_mₑ": 2.1, "effective_density_of_valence_states_at_300_K_per_cm3": 7.8e+19, "valence_top_at": "X", "distance_to_the_next_valence_band_of_its_spin_eV": 0.18, "distance_to_the_valence_top_of_the_other_spin_eV": 2.41}, "ground_state": {"method": "r²SCAN", "program": "dft", "energy_above_hull_meV_per_atom": 10, "magnetic_order": "ferromagnetic"}, "notes_on_the_results": {"notes": ["The gap of these bands, 0.46 eV, is well under HSE06's, 2.01, so their edges may be other states than the real ones, or have other shapes.", "The remaining notes are on the crystal's structure and ground state.", "The gap depends on the magnetic order: on the k-points of the final runs in r²SCAN, an order with opposed spins at +7.3 meV per Eu has a gap about 0.3 eV wider than the given order's."]}, "run_times": {"this_property": ["r²SCAN single point with band energies, 4 runs (9 atoms, 8×8×8 k-mesh, spin-polarised): from 21 s (bands at 3 k-points) to 36 s (bands at 63 k-points) on 4 vCPUs (Intel Xeon), summing to 1.9 min.", "r²SCAN single point with band energies, 2 runs (9 atoms, 8×8×8 k-mesh, bands at 320 k-points, spin-polarised): 7 to 14 s each on 16 vCPUs.", "BoltzTraP2, band interpolation and Boltzmann transport (9 atoms, 9 bands, 126 irreducible k-points): 19 s on 4 vCPUs (AMD EPYC).", "Together these used 14 vCPU-minutes."]}}